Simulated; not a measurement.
{"formula": "AsP5", "space_group": "Cm", "property": "point defect", "of": {"defect": "As vacancy"}, "method": {"name": "r²SCAN+rVV10 supercell at one k-point, searched from several starting structures in PBEsol, corrected for its size, and set against HSE06's band edges", "program": "VASP 6.6.1, with our DFT code for the band edges and the permittivity, and pydefect 0.10.1 for the correction"}, "notes": ["Only the nearest neighbours are listed, so longer bonds may be left out."], "caution": "Some of these results are doubtful; see the notes after them.", "values": {"host_band_gap_eV": 0.77, "stable_charges": [0, -1], "transition_levels": [{"charges": "0/-1", "above_valence_band_eV": 0.05, "below_conduction_band_eV": 0.72, "kind": "shallow acceptor"}], "formation_energy_with_fermi_level_at_valence_band_top_eV": {"0": 1.75, "-1": 1.8}, "formation_energy_with_fermi_level_in_mid_gap_eV": 1.42, "growth_for_these_energies": {"favours_the_defect": "most", "chemical_potentials_from_elements_at_0_K_eV": {"As": 0.0}, "in_equilibrium_with": ["the phases into which the crystal would decompose, in its place", "elemental As"]}}, "structure": {"cell": {"a": 10.765, "b": 3.351, "c": 8.118, "beta": 121.87}, "sites": [["As", "2a", 0, 0, 0], ["P", "2a", 0.0369, 0, 0.4886], ["P", "2a", 0.2589, 0, 0.1387], ["P", "2a", 0.4263, 0, 0.7675], ["P", "2a", 0.6025, 0, 0.701], ["P", "2a", 0.7919, 0, 0.3449]], "relaxed_in": "r²SCAN+rVV10", "starting_structure": "a calculated one from the Alexandria database"}, "ground_state": {"method": "r²SCAN+rVV10", "program": "our DFT code", "energy_above_hull_meV_per_atom": 30, "magnetic_order": "none"}, "notes_on_the_results": {"notes": ["Charges from +3 to −1 were calculated, in a supercell of 48 atoms whose images lie 10.5 Å apart. There, at one mean-value k-point, away from Γ, VASP relaxed 16 defect structures with PBEsol, and then, with r²SCAN+rVV10, the best at each charge that the defect held. A relaxation stops, often at its first step in the second functional, once it is predicted to gain under 4 meV more in the first or 8 meV in the second, and that gain is counted. One that runs out of steps may have up to 50 meV left. The size correction (after Kumagai and Oba) uses a static permittivity of 8.3 to 12.9 by axis, from our DFT code's perturbation theory with r²SCAN. That functional gives this crystal a direct gap of only 0.41 eV, so the permittivity is a rough one, from a coarse k-mesh that avoids the points of high symmetry.", "Aligned by the mean electrostatic potential, HSE06's valence-band top lies 0.20 eV below r²SCAN+rVV10's, and its conduction-band bottom 0.16 eV above r²SCAN+rVV10's, whose gap is 0.42 eV with the supercell's settings. Unless it is said below, a deep level stays put while those edges move, so its depth changes by that edge's shift.", "The level (0/−1) is shallow: no deeper state of its hole was found by a search that began in PBEsol, and a hydrogen-like model with a calculated band mass of 0.46 free-electron masses binds it by roughly 0.053 eV.", "At a charge of −1, one P atom nearby moves 1.4 Å towards the site, and then has 3 P at 2.31 to 2.40 Å.", "These energies put the crystal 30 meV per atom above its competing phases of other formulas, so it is taken as level with them, which narrows the chemical potentials' range or fixes them.", "With the Fermi level at the valence-band top, the formation energy is 2.18 eV at a charge of +1. By these runs that charge is never stable, and in a larger cell the defect may not keep it.", "The remaining notes are on the crystal's structure and ground state.", "In r²SCAN+rVV10, a gap as narrow as this crystal's is often half the real one, or less."], "on_the_method": {"known_error": "This sort of defect wasn't checked systematically, but donors' levels deeper than 0.1 eV were 0.4 eV from measured ones on average, and anion vacancies' 0.6 eV; formation energies were 0.5 eV off for Schottky and Frenkel pairs, nearly all in halides, and a like calculation of neutral oxygen vacancies was 0.8 eV off."}}, "run_times": {"this_property": ["Our DFT code, r²SCAN single point, 2 runs (6 atoms): 6 s (81 k-points) and 12 s (300 k-points) on 4 vCPUs (AMD EPYC).", "Our DFT code, r²SCAN single point with band energies (6 atoms, 200 k-points, bands at 285 k-points): 12 s on 16 vCPUs (AMD EPYC).", "Our DFT code, r²SCAN single point with band energies (6 atoms, 200 k-points, bands at 16 k-points): 11 s on 4 vCPUs (AMD EPYC).", "Our DFT code, HSE06 single point with band energies (6 atoms, 135 k-points, bands at 5 k-points): 1.9 min on 16 vCPUs (Intel Xeon).", "Our DFT code, r²SCAN single point with band energies (6 atoms, 144 k-points, bands at 4 k-points): 5 s on 4 vCPUs (AMD EPYC).", "Our DFT code, r²SCAN DFPT permittivity and Born charges with their ground state (6 atoms, 81 k-points): 38 s on 16 vCPUs (AMD EPYC).", "Our DFT code, r²SCAN DFPT Γ-point phonons with their ground state (6 atoms, 81 k-points): 2.4 min on 16 vCPUs (AMD EPYC).", "pydefect, finite-size charge corrections, 16 runs: 2 to 3 s each on 4 vCPUs (AMD EPYC), summing to 35 s.", "Its runs, timed or not, include those on the perfect crystal, and any on an element, but not those behind its hull of competing phases."]}}